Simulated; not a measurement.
{"formula": "C16H18O8Zn", "space_group": "C2", "property": "Bader charges", "method": {"name": "r²SCAN+rVV10, with Bader's analysis of the density", "program": "our DFT code", "known_error": "In our tests on over 100 crystals, our DFT code's and VASP's mean charges of an element differed by 0.01 e in the median, and by about 0.3 e at most, in perchlorates, where our DFT code's match a calculation with all the electrons."}, "notes": ["Sites are numbered by element in the order of the structure's list, and are given only where an element's atoms differ by 0.05 e or more.", "A Bader charge is not an oxidation state: in a salt it's usually smaller, and in an alloy it also counts how the atoms share the space.", "Our own script averages the atoms' charges, and gives any maximum of the density on a bond between two like atoms of a non-metal or metalloid to those atoms.", "The remaining notes are on the crystal's structure and ground state.", "In a crystal of molecules, the gap in r²SCAN+rVV10 was typically 35 to 45% narrower than by G₀W₀ in our tests."], "structure": {"cell": {"a": 11.495, "b": 5.111, "c": 13.115, "beta": 100.44}, "sites": [["Zn", "2a", 0, 0.0279, 0], ["H", "4c", -0.0065, 0.4412, 0.6333], ["H", "4c", 0.0339, 0.4456, 0.8952], ["H", "4c", 0.0717, 0.0147, 0.3295], ["H", "4c", 0.0992, 0.7707, 0.7485], ["H", "4c", 0.1026, 0.1395, 0.5341], ["H", "4c", 0.1624, 0.3246, 0.9351], ["H", "4c", 0.1804, 0.6789, 0.4474], ["H", "4c", 0.2049, 0.1224, 0.7771], ["H", "4c", 0.2318, 0.911, 0.8857], ["C", "4c", 0.0887, 0.4567, 0.6396], ["C", "4c", 0.1464, 0.723, 0.1108], ["C", "4c", 0.1487, 0.6464, 0.7051], ["C", "4c", 0.1492, 0.2882, 0.5845], ["C", "4c", 0.1671, -0.0026, 0.3397], ["C", "4c", 0.2282, 0.8097, 0.4046], ["C", "4c", 0.2257, 0.5192, 0.1697], ["C", "4c", 0.2287, 0.1677, 0.2852], ["O", "4c", 0.0372, 0.7363, 0.114], ["O", "4c", 0.0767, 0.284, 0.9195], ["O", "4c", 0.1618, 0.3479, 0.2238], ["O", "4c", 0.1927, 0.8815, 0.0563]], "relaxed_in": "r²SCAN+rVV10", "starting_structure": "a measured one from the Crystallography Open Database"}, "values": {"mean_charges_e": {"Zn": 1.41, "H": 0.2, "C": 0.31, "O": -1.24}, "charges_of_unlike_sites_e": {"H1": 0.06, "H2": 0.65, "H3": 0.06, "H4": 0.07, "H5": 0.04, "H6": 0.65, "H7": 0.06, "H8": 0.1, "H9": 0.09, "C1": -0.05, "C2": 1.7, "C3": -0.04, "C4": -0.05, "C5": -0.02, "C6": -0.04, "C7": 0.47, "C8": 0.48, "O1": -1.26, "O2": -1.27, "O3": -1.16, "O4": -1.27}, "mean_basin_volumes_Å3": {"Zn": 10.0, "H": 5.1, "C": 9.5, "O": 15.2}}, "ground_state": {"method": "r²SCAN+rVV10", "program": "our DFT code", "energy_above_hull_meV_per_atom": 170, "magnetic_order": "none"}, "notes_on_the_results": {"notes": ["The remaining notes are on the crystal's structure and ground state.", "Its volume ends 7% smaller than in the measured structure from which it began. The calculation leaves out thermal and zero-point expansion."]}, "run_times": {"this_property": ["Our DFT code, r²SCAN+rVV10 single point with Bader charges (43 atoms, 120 k-points): 29 s on 16 vCPUs (AMD EPYC)."]}}